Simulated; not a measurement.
{"title": "an adsorbed TaOCl₂ taking Cl from the terrace, and leaving as TaOCl₃, on Ta(110) with 6 Cl on the cell's terrace", "sort": "a metal adatom's uptake of a ligand, and its desorption", "process": "chemical etching, by neutral molecules or atoms in a vacuum, with no ions, light or solvent", "equation": "*TaOCl₂ + *Cl → TaOCl₃(g)", "notation": "A star marks an atom or group that is bound to the metal, and (g) one molecule in the gas. The adatom is written with every ligand that touches it, whether or not that also touches the terrace.", "surface": "Ta(110), with one Ta adatom as *TaOCl₂, and 6 further Cl on the terrace in each cell (4.9 per nm²). A learned potential relaxed 240 arrangements, and DFT 3 of the lowest that have just those ligands on the adatom, a further Cl near it and a whole terrace. The lowest that kept those ligands and the terrace in DFT is used, and another form may be lower.", "series": [{"series": "A metal's adatom takes a ligand from the terrace and desorbs (the element that it takes: Cl; the atoms of that element that it already has: 2; its other ligands, which are O atoms: 1; the atoms of that element on the cell's terrace: 6)", "what_changes": "the metal and its face", "here": "Ta on Ta(110)"}, {"series": "A metal's adatom takes a ligand from the terrace and desorbs (the metal and its face: Ta on Ta(110); the element that it takes: Cl; its other ligands, which are O atoms: 1; the atoms of that element on the cell's terrace: 6)", "what_changes": "the atoms of that element that it already has", "here": 2}, {"series": "A metal's adatom takes a ligand from the terrace and desorbs (the metal and its face: Ta on Ta(110); the element that it takes: Cl; the atoms of that element that it already has: 2; the atoms of that element on the cell's terrace: 6)", "what_changes": "its other ligands, which are O atoms", "here": 1}, {"series": "A metal's adatom takes a ligand from the terrace and desorbs (the metal and its face: Ta on Ta(110); the element that it takes: Cl; the atoms of that element that it already has: 2; its other ligands, which are O atoms: 1)", "what_changes": "the atoms of that element on the cell's terrace", "here": 6}], "method": {"slab": "The slab was cut from the bulk crystal, with 4 atomic layers. The lowest 2 are held at the bulk's places. For this record DFT relaxed all but the 32 held atoms of the slab's 74 (Ta₆₅OCl₈), in a periodic cell of 11.41 by 11.41 Å at 109° (1.23 nm²) that is 25 Å high.", "dft": "Plane-wave PAW DFT, with a cutoff of 540 eV (around which the plane waves fade out), a 3×3 mesh of k-points shifted from Γ by 0.5 and 0.5 of a step, Gaussian smearing of 0.2 eV and a dipole correction. Each gas is one molecule in a box, at the same cutoff. Structures were converged on r²SCAN+rVV10's own forces, to 0.03 eV/Å unless a doubt says otherwise, by our optimiser, in which a learned potential only chooses the next point. Each energy is then a single point with a search for lower electronic states, magnetic ones included. The values in rev-vdW-DF2 and RPBE are such single points on r²SCAN+rVV10's structures, and not those methods' own minima or saddles. RPBE has no dispersion term, so can put a state that dispersion binds, as it does a large adsorbed molecule, far too high.", "search": "Paths were searched with the potential PET-MAD (PET-MAD-S 1.6, learned from r²SCAN without spin), with D3(BJ) added. From 8 choices of reacting atoms it relaxed 381 poses with the bonds half made, tried to climb from 10 of them to saddles, and drove the bonds from 40 other starts, and found 46 paths, repeats included. The choices were of these sorts: with Cl pulled along the terrace; with Cl pulled off the terrace. 5 of the lowest paths were then tried in DFT. The record gives the lowest, preferring those without side reactions. Each saddle has a negative curvature in DFT, and was followed down on both sides. A lower path, or another reaction altogether, may exist. Beside those counts, a second search from 46 new starts, with another learned potential, offered DFT two further paths. A further search with the first potential set a terrace's Cl down all around the group, and pulled it in from 8 places where it came to rest. That gave no path, or none that looked clearly better, for DFT to follow. The path leaves out a move of over 1 Å on the terrace. So a learned potential tried 337 hops, turns and uptakes, in search of a whole route, with any minima that the terrace's symmetry or an exchange of like atoms relates taken as one. DFT sized 3 routes, by a few steps of relaxation at new minima, and across the proposed modes of new saddles.", "zero_point_terms": "They are harmonic, from the vibrations of 8 atoms at and around the reacting bonds, with all the others held.", "warnings": "The optimiser's points go through the program's interface for dynamics, which can warn of a trajectory's energy whenever the search jumps to an unrelated structure. A real change of electronic state at a given structure shows against its single point, and is then listed as a doubt."}, "known_errors": ["This sort of step hasn't been checked against measurements. In a related check of 14 measured bonds of H, O, Cl and I atoms to metals, r²SCAN+rVV10 overbound by a mean 12% (28% in the four with a halogen), where RPBE erred by 5%.", "In 25 such steps whose site and path were searched again, from other seeds and harder, the barrier moved by a mean 0.09 eV (16%). It fell by 0.1 to 0.2 eV in four, and rose by 0.1 to 0.5 eV in six. ", "Energies are electronic ones, extrapolated to no smearing, with no zero-point, thermal or entropy terms and no spin–orbit coupling. They hold for this slab and coverage, and the slab's size wasn't varied for this case.", "The adatom stands for one that a step edge, an ion or earlier etching has supplied, and the cost of making it isn't included. Real metals often etch through a thicker reacted layer, or as dimers and trimers, which weren't calculated."], "reacting_bonds": {"mechanism_searched": "The adatom binds one more Cl, which may also stay bound to the terrace. The path ends at the adsorbed TaOCl₃, if that has a minimum, and the desorption is then given only as an energy.", "bonds_to_form": ["Ta65–Cl72"], "bonds_free_to_break_or_stay": ["Ta54–Cl72", "Ta58–Cl72", "Ta59–Cl72"]}, "outcome": "One saddle was found on the path. The step's largest rise is from the surface before the step to the products apart. The barrier counts from before a move of 1.8 Å to the path's start, whose own saddle wasn't located. At the path's end the new ligand is on 3 terrace atoms.", "values": [{"quantity": "barrier", "definition": "The energy of the saddle less that of the surface before the step. The path itself starts 0.44 eV above the latter, and no saddle between those two was converged.", "eV": {"r²SCAN+rVV10": 0.66, "rev-vdW-DF2": 0.54, "RPBE": 0.57}, "agreement": "The slab's 2 methods with dispersion span 0.12 eV, or 18% of r²SCAN+rVV10's value.", "zero_point_term_to_add_eV": {"r²SCAN+rVV10": -0.01}}, {"quantity": "reverse barrier", "definition": "The energy of the saddle less that of the path's end.", "eV": {"r²SCAN+rVV10": 0.26, "rev-vdW-DF2": 0.23, "RPBE": 0.15}, "agreement": "The slab's 2 methods with dispersion span 0.03 eV, or 12% of r²SCAN+rVV10's value.", "zero_point_term_to_add_eV": {"r²SCAN+rVV10": -0.01}}, {"quantity": "largest rise", "definition": "Each method's own largest rise from one state to a later one, between the reactants and the products, among the states that it calculated. In r²SCAN+rVV10 it's from the surface before the step to the products apart.", "eV": {"r²SCAN+rVV10": 4.67, "rev-vdW-DF2": 3.94, "RPBE": 1.97}, "agreement": "The slab's 2 methods with dispersion span 0.73 eV, or 16% of r²SCAN+rVV10's value.", "zero_point_term_to_add_eV": {"r²SCAN+rVV10": -0.01}}, {"quantity": "reaction energy", "definition": "The energy of the products apart less that of the surface before the step. It's negative where the step releases energy. The surface after is the lowest of 3 relaxed forms.", "eV": {"r²SCAN+rVV10": 4.67, "rev-vdW-DF2": 3.94, "RPBE": 1.97}, "agreement": "The slab's 2 methods with dispersion agree on the sign, and span 0.73 eV, or 16% of r²SCAN+rVV10's value. RPBE, without dispersion, has the same sign as r²SCAN+rVV10.", "zero_point_term_to_add_eV": {"r²SCAN+rVV10": -0.01}}, {"quantity": "reaction energy before anything leaves", "definition": "The energy of the path's end less that of the surface before the step. The path's end may not be the adsorbed product's lowest form.", "eV": {"r²SCAN+rVV10": 0.4, "rev-vdW-DF2": 0.31, "RPBE": 0.42}, "agreement": "The slab's 2 methods with dispersion agree on the sign, and span 0.09 eV, or 23% of r²SCAN+rVV10's value. RPBE, without dispersion, has the same sign as r²SCAN+rVV10.", "zero_point_term_to_add_eV": {"r²SCAN+rVV10": -0.01}}, {"quantity": "desorption energy of what leaves", "definition": "The energy of the products apart less that of the path's end. It includes the surface's relaxation afterwards, and no barrier to it was searched for. The path's end may not be the adsorbed product's lowest form.", "eV": {"r²SCAN+rVV10": 4.27, "rev-vdW-DF2": 3.63, "RPBE": 1.55}, "agreement": "The slab's 2 methods with dispersion agree on the sign, and span 0.64 eV, or 15% of r²SCAN+rVV10's value. RPBE, without dispersion, has the same sign as r²SCAN+rVV10.", "zero_point_term_to_add_eV": {"r²SCAN+rVV10": 0.0}}], "rate_constants": {"about": "log₁₀ of rates in s⁻¹ over one saddle at one site, by harmonic transition-state theory. Each takes its method's energies, and r²SCAN+rVV10's quantum vibrations of the atoms that the zero-point terms cover, with those under 50 cm⁻¹ raised to that. The spread is that of the methods with dispersion. It isn't the whole error, since tunnelling, other paths, anharmonic motion and the other atoms' entropy are left out. None is given where a barrier is too low for the theory, or from a molecule that the method binds by under 3kT. They haven't been checked against measurements, and aren't rates of growth or etching.", "tables": [{"of": "From the surface before the step over the saddle. The products lie above this saddle, so the whole step can be far slower.", "rates": [{"celsius": 25, "log10_per_second": {"r²SCAN+rVV10": 1.7, "rev-vdW-DF2": 3.9, "RPBE": 3.4}, "spread_in_decades": 2.2}, {"celsius": 250, "log10_per_second": {"r²SCAN+rVV10": 6.6, "rev-vdW-DF2": 7.8, "RPBE": 7.5}, "spread_in_decades": 1.2}, {"celsius": 600, "log10_per_second": {"r²SCAN+rVV10": 9.1, "rev-vdW-DF2": 9.9, "RPBE": 9.7}, "spread_in_decades": 0.8}]}, {"of": "Backwards from the path's end over the saddle.", "rates": [{"celsius": 25, "log10_per_second": {"r²SCAN+rVV10": 8.2, "rev-vdW-DF2": 8.8, "RPBE": 10.1}, "spread_in_decades": 0.6}, {"celsius": 250, "log10_per_second": {"r²SCAN+rVV10": 10.1, "rev-vdW-DF2": 10.4, "RPBE": 11.2}, "spread_in_decades": 0.3}, {"celsius": 600, "log10_per_second": {"r²SCAN+rVV10": 11.1, "rev-vdW-DF2": 11.3, "RPBE": 11.8}, "spread_in_decades": 0.2}]}]}, "notes": ["In the surface after the step the other adsorbed Cl atoms are in the lowest arrangement that was relaxed for this record, so the energies to the gas include their rearranging.", "A separate search found no form of the adsorbed product that lies more than 0.05 eV below the path's end in r²SCAN+rVV10."], "states": {"about": "All of these are r²SCAN+rVV10's, unless a key names another method. An atom's number is its place in the cell, and a bonded neighbour is any atom within about 1.3 times the sum of the covalent radii, which at a saddle can be a mere contact. Energies count from the surface before the step, with any arriving gas far away. An imaginary wavenumber is from DFT's curvature along a direction that the optimiser's model gave, so its size is a lower limit. Where a molecule has no bound empty level, its LUMO is a state of its box. A d band's centre is taken from 10 eV below the Fermi level to 5 eV above. The dipole is the whole cell's, and is positive where its positive end is on top.", "in_order": [{"state": "the surface before the step", "is": "a minimum", "energy_eV": 0.0, "lengths_Å": {"Ta65–Cl72": 4.98, "Ta54–Cl72": 2.52, "Ta58–Cl72": 2.59, "Ta59–Cl72": 2.59}, "bonded_neighbours_Å": {"Ta54": "Cl72 2.52, 10 Ta at 2.75 to 3.34", "Ta58": "Cl71 2.55, Cl72 2.59, 10 Ta at 2.82 to 3.29", "Ta59": "Cl74 2.56, Cl72 2.59, Cl69 3.00, 10 Ta at 2.82 to 3.36", "Ta65": "O66 1.95, Cl67 2.34, Cl68 2.57, Ta53 2.64, Ta52 2.79, Ta56 2.97, Ta49 3.18", "Cl72": "Ta54 2.52, Ta59 2.59, Ta58 2.59"}, "bader_charges_e": {"Ta54": 0.12, "Ta58": 0.43, "Ta59": 0.36, "Ta65": 1.13, "Cl72": -0.69}, "work_function_eV": 4.54, "d_band_centres_from_the_fermi_level_eV": {"Ta54": 0.53, "Ta58": 0.53, "Ta59": 0.41, "Ta65": 0.19}, "dipole_e_Å": 0.31}, {"state": "the path's start", "is": "a minimum", "energy_eV": 0.44, "lengths_Å": {"Ta65–Cl72": 3.6, "Ta54–Cl72": 2.49, "Ta58–Cl72": 2.6, "Ta59–Cl72": 3.99}, "other_bonds_since_the_reactants": "Ta53–Cl72 formed"}, {"state": "the saddle", "is": "a saddle", "energy_eV": 0.66, "lengths_Å": {"Ta65–Cl72": 3.09, "Ta54–Cl72": 2.51, "Ta58–Cl72": 3.37, "Ta59–Cl72": 4.53}, "angles_deg": {"Ta54–Cl72–Ta65": 117, "Ta58–Cl72–Ta65": 112, "Ta59–Cl72–Ta65": 147}, "imaginary_wavenumber_per_cm": 73, "bonded_neighbours_Å": {"Ta54": "Cl72 2.51, 10 Ta at 2.69 to 3.40", "Ta58": "Cl71 2.54, 10 Ta at 2.74 to 3.30", "Ta59": "Cl74 2.56, 10 Ta at 2.74 to 3.36", "Ta65": "O66 1.98, Cl67 2.33, Cl68 2.57, Cl72 3.09, Ta52 2.72, Ta53 2.74, Ta56 2.83, Ta49 3.38", "Cl72": "Ta54 2.51, Ta53 2.66, Ta65 3.09"}, "bader_charges_e": {"Ta54": 0.15, "Ta58": 0.26, "Ta59": 0.14, "Ta65": 1.23, "Cl72": -0.69}, "work_function_eV": 4.57, "dipole_e_Å": 0.3, "other_bonds_since_the_reactants": "Ta53–Cl72 formed"}, {"state": "the path's end", "is": "a minimum", "energy_eV": 0.4, "lengths_Å": {"Ta65–Cl72": 2.61, "Ta54–Cl72": 2.72, "Ta58–Cl72": 4.14, "Ta59–Cl72": 5.25}, "bonded_neighbours_Å": {"Ta54": "Cl72 2.72, 10 Ta at 2.72 to 3.36", "Ta58": "Cl71 2.55, 10 Ta at 2.72 to 3.31", "Ta59": "Cl74 2.55, 10 Ta at 2.72 to 3.40", "Ta65": "O66 2.00, Cl67 2.31, Cl68 2.58, Cl72 2.61, Ta52 2.71, Ta53 2.83, Ta56 2.85, Ta49 3.42", "Cl72": "Ta65 2.61, Ta53 2.65, Ta49 2.71, Ta54 2.72"}, "bader_charges_e": {"Ta54": 0.02, "Ta58": 0.22, "Ta59": 0.13, "Ta65": 1.31, "Cl72": -0.73}, "work_function_eV": 4.31, "dipole_e_Å": 0.47, "other_bonds_since_the_reactants": "Ta49–Cl72 and Ta53–Cl72 formed"}, {"state": "the surface after the step", "is": "a minimum", "bonded_neighbours_Å": {"Ta54": "Cl71 2.51, 10 Ta at 2.72 to 3.54", "Ta58": "10 Ta at 2.77 to 3.34, Cl71 2.83", "Ta59": "Cl71 2.51, 10 Ta at 2.75 to 3.54"}, "bader_charges_e": {"Ta54": 0.1, "Ta58": 0.04, "Ta59": 0.08}, "work_function_eV": 4.35, "dipole_e_Å": 0.47}, {"state": "the leaving gas", "is": "a molecule of TaOCl₃", "lengths_Å": {"Ta65–Cl72": 2.27}, "bonded_neighbours_Å": {"Ta65": "O66 1.70, Cl67 2.27, Cl68 2.27, Cl72 2.27", "Cl72": "Ta65 2.27"}, "bader_charges_e": {"Ta65": 2.54, "Cl72": -0.55}, "homo_lumo_gap_eV": {"r²SCAN+rVV10": 5.18}}]}, "structures": {"about": "Positions in Å of the reacting groups and the atoms that hold them, with the vacuum along +z. The minima and saddles are r²SCAN+rVV10's. The slab is periodic in its plane, so two bonded atoms may be printed a cell apart.", "the path's start": "Ta49 3.81 5.38 13.01; Ta52 4.84 2.65 12.85; Ta53 6.55 5.52 12.91; Ta54 5.61 8.22 12.86; Ta56 7.67 2.71 12.92; Ta57 9.44 5.27 13.02; Ta58 8.52 8.12 13.01; Ta59 7.59 10.72 12.92; Ta64 1.91 2.71 12.95; Ta65 6.06 3.77 14.97; O66 7.81 4.39 14.28; Cl67 6.06 3.06 17.19; Cl68 3.50 3.61 14.88; Cl72 6.84 7.28 14.81", "the saddle": "Ta49 3.79 5.37 12.99; Ta52 4.84 2.65 12.86; Ta53 6.56 5.50 12.84; Ta54 5.69 8.19 12.97; Ta56 7.66 2.70 12.93; Ta57 9.43 5.30 13.03; Ta58 8.55 8.14 12.91; Ta59 7.58 10.71 12.94; Ta64 1.91 2.70 12.96; Ta65 6.07 3.85 14.97; O66 7.82 4.41 14.25; Cl67 6.05 3.10 17.18; Cl68 3.50 3.64 14.89; Cl72 6.26 6.93 15.07", "the path's end": "Ta49 3.75 5.40 13.07; Ta52 4.84 2.66 12.89; Ta53 6.59 5.44 12.76; Ta54 5.70 8.13 12.95; Ta56 7.67 2.71 12.93; Ta57 9.40 5.32 13.03; Ta58 8.51 8.13 12.87; Ta59 7.57 10.69 12.96; Ta64 1.92 2.72 12.98; Ta65 6.08 3.81 15.02; O66 7.82 4.44 14.27; Cl67 6.32 2.45 16.87; Cl68 3.50 3.63 14.99; Cl72 5.43 6.34 14.98"}, "run_times": ["search for an adatom's site with the learned potential PET-MAD and D3(BJ), 2 runs (74 atoms): 341 to 375 s each on 16 vCPUs (AMD EPYC).", "r²SCAN+rVV10 relaxation, with the learned potential PET-MAD choosing the steps, 10 runs (69 to 74 atoms): 325 to 1,210 s each on 16 vCPUs (AMD EPYC, AMD EPYC 9755, Intel Xeon, Intel Xeon 6975P-C).", "r²SCAN+rVV10 single point, with a search for lower electronic states, 13 runs (69 to 74 atoms): 1,539 to 6,804 s each on 16 vCPUs (AMD EPYC, Intel Xeon, Intel Xeon 6975P-C).", "r²SCAN+rVV10 relaxations of a molecule in the DFT code, from several shapes and spins (5 atoms): 1,097 s on 8 vCPUs (Intel Xeon).", "starts for a second search with the learned potential PET-MAD and D3(BJ), 2 runs (74 atoms): 224 to 233 s each on 8 vCPUs (Intel Xeon).", "searches for saddles and their ends with a learned potential, and not DFT, 9 runs (74 atoms): 36 to 191 s each on one shared H100.", "single points on a second search's paths with the learned potential PET-MAD and D3(BJ), 2 runs (74 atoms): 63 s each on 4 vCPUs (AMD EPYC).", "search for the step's paths with the learned potential PET-MAD and D3(BJ), 2 runs (74 atoms): 476 to 1,200 s each on 16 vCPUs (AMD EPYC, Intel Xeon).", "r²SCAN+rVV10 search for saddles and their ends in the DFT code, with the learned potential PET-MAD choosing the steps (74 atoms): 5,980 s on 16 vCPUs (Intel Xeon).", "relaxations with the learned potential PET-MAD and D3(BJ) (69 atoms): 206 s on 8 vCPUs (AMD EPYC).", "r²SCAN+rVV10 relaxation of a molecule in the DFT code, with the learned potential PET-MAD choosing the steps, 2 runs (5 atoms): 47 to 48 s each on 8 vCPUs (AMD EPYC).", "r²SCAN+rVV10 single point of a molecule in the DFT code, with a search for lower electronic states, 2 runs (5 atoms): 124 to 171 s each on 8 vCPUs (AMD EPYC).", "rev-vdW-DF2 single point of a molecule in the DFT code, with a search for lower electronic states (5 atoms): 73 s on 8 vCPUs (Intel Xeon).", "RPBE single point of a molecule in the DFT code, with a search for lower electronic states (5 atoms): 70 s on 8 vCPUs (Intel Xeon).", "rev-vdW-DF2 single point, with a search for lower electronic states, 2 runs (74 atoms): 888 to 1,086 s each on 16 vCPUs (AMD EPYC).", "RPBE single point, with a search for lower electronic states, 2 runs (74 atoms): 724 to 839 s each on 16 vCPUs (AMD EPYC, Intel Xeon).", "rev-vdW-DF2 single points on 3 structures in the DFT code, with a search for lower electronic states (74 atoms): 2,496 s on 16 vCPUs (Intel Xeon).", "RPBE single points on 3 structures in the DFT code, with a search for lower electronic states (74 atoms): 3,165 s on 16 vCPUs (AMD EPYC).", "r²SCAN+rVV10 force constants by finite differences in the DFT code, 4 runs (69 to 74 atoms): 1,588 to 9,081 s each on 16 vCPUs (AMD EPYC, Intel Xeon).", "r²SCAN+rVV10 force constants by finite differences in the DFT code (5 atoms): 253 s on 8 vCPUs (Intel Xeon).", "search for paths from an adatom's other sides with the learned potential PET-MAD and D3(BJ) (74 atoms): 352 s on 16 vCPUs (AMD EPYC).", "relaxations with a learned potential, and not DFT (74 atoms): 1 s on one shared H100.", "r²SCAN+rVV10 rough relaxation of a proposed saddle across its mode in the DFT code, with the learned potential PET-MAD choosing the steps, 3 runs (74 atoms): 319 to 444 s each on 16 vCPUs (AMD EPYC 9755, Intel Xeon 6975P-C)."]}